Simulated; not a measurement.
{"formula": "InSiTe3", "space_group": "C2/m", "property": "point defect", "of": {"defect": "Sb on Te's site", "site": ["Te", "8j", 0.2449, 0.1696, 0.7413]}, "method": {"name": "r²SCAN+rVV10 supercell at one k-point, searched from several starting structures in PBEsol, corrected for its size, and set against HSE06's band edges", "program": "VASP 6.6.1, with our DFT code for the band edges and the permittivity, and pydefect 0.10.1 for the correction", "known_error": "Twenty-four acceptors' levels were 0.26 eV from measured ones on average, and mostly too deep; formation energies were 0.5 eV off for Schottky and Frenkel pairs, nearly all in halides, and a like calculation of neutral oxygen vacancies was 0.8 eV off."}, "notes": ["Charges from +1 to −1 were calculated, in a supercell of 50 atoms whose images lie 11.9 Å apart. There, at one mean-value k-point, away from Γ, VASP relaxed eleven defect structures with PBEsol, and then, with r²SCAN+rVV10, the best at each charge that the defect held. A relaxation stops, often at its first step in the second functional, once it is predicted to gain under 4 meV more in the first or 8 meV in the second, and that gain is counted. One that runs out of steps may have up to 50 meV left. The size correction (after Kumagai and Oba) uses a static permittivity of 8 to 20 by axis. Of two sites it is on the one that is lowest at a charge of −1, by 0.05 eV in PBEsol. Its other charges were started only there, and on another site its levels may differ.", "The remaining notes are on the crystal's structure and ground state.", "Without spin–orbit coupling, a narrow gap in r²SCAN+rVV10 of a compound of Sb, Te, Hg or Tl can be too wide as well as too narrow.", "With spin–orbit coupling a gap in r²SCAN+rVV10 is usually too narrow, so it needn't be nearer the real one than the gap without."], "caution": "Some of these results are doubtful; see the notes after them.", "values": {"host_band_gap_eV": 1.1, "stable_charges": [1, 0, -1], "transition_levels": [{"charges": "+1/0", "above_valence_band_eV": 0.35, "below_conduction_band_eV": 0.75}, {"charges": "0/-1", "above_valence_band_eV": 0.43, "below_conduction_band_eV": 0.67}], "formation_energy_with_fermi_level_at_valence_band_top_eV": {"+1": 0.73, "0": 1.08, "-1": 1.51}, "formation_energy_with_fermi_level_in_mid_gap_eV": 0.96, "growth_for_these_energies": {"favours_the_defect": "most", "chemical_potentials_from_elements_at_0_K_eV": {"Sb": 0.0, "Te": -0.28}, "in_equilibrium_with": ["elemental Sb", "elemental Si", "solid In₂Te₃ from our own calculations"]}, "unpaired_electrons": {"+1": 0, "0": 1, "-1": 0}, "capture_of_a_carrier": {"charge_before": 0, "captures": "electron", "zero_phonon_line_eV": 0.67, "relaxation_energy_eV": 0.13, "mean_phonon_energy_meV": 19, "huang_rhys_factor": 6.9, "classical_barrier_to_nonradiative_capture_eV": 0.54, "emission_peak_if_radiative_eV": 0.53, "emission_width_at_300_K_eV": 0.2}}, "structure": {"cell": {"a": 7.067, "b": 12.245, "c": 7.675, "beta": 107.58}, "sites": [["In", "4g", 0, 0.1669, 0], ["Si", "4i", 0.4477, 0, 0.8418], ["Te", "4i", 0.2461, 0, 0.2591], ["Te", "8j", 0.2449, 0.1696, 0.7413]], "relaxed_in": "r²SCAN+rVV10", "starting_structure": "a calculated one from the Alexandria database"}, "ground_state": {"method": "r²SCAN+rVV10", "program": "our DFT code", "energy_above_hull_meV_per_atom": 0, "magnetic_order": "none"}, "notes_on_the_results": {"notes": ["Aligned by the mean electrostatic potential, HSE06's valence-band top lies 0.20 eV below r²SCAN+rVV10's, and its conduction-band bottom 0.13 eV above r²SCAN+rVV10's, whose gap is 0.76 eV with the supercell's settings. These values leave out spin–orbit coupling, which narrows the ground state's gap by 0.14 eV. Unless it is said below, a deep level stays put while those edges move, so its depth changes by that edge's shift.", "At a charge of −1, it has 1 Si at 2.56 Å and 2 In at 2.88 Å, where Te had 1 Si at 2.51 Å and 2 In at 3.00 Å. At a charge of 0, with one unpaired electron, it has 1 Si at 2.57 Å and 2 In at 2.96 Å, where Te had 1 Si at 2.51 Å and 2 In at 3.00 Å. At a charge of +1, it has 1 Si at 2.78 Å, 1 In at 2.81 Å and 1 Te at 2.92 Å, where Te had 1 Si at 2.51 Å and 2 In at 3.00 Å (of which 1 In is now 4.29 Å away), and lies 1.3 Å off the site, and one In atom has moved 0.8 Å off its site.", "At a charge of 0 the defect can capture an electron from the conduction-band bottom, which frees 0.67 eV. The atoms then move, by 2.5 amu^½ Å in mass-weighted distance, and give 0.13 eV to phonons, so the emission peaks at 0.53 eV. Of that relaxation, 0.05 eV is the correction for the cell's size, mostly for the ions' polarisation beyond it. The motion and its forces are only those within the cell. By the forces that set off that motion, the phonons' mean energy is 19 meV, and so the Huang–Rhys factor is 6.9. That makes the band 0.12 eV wide at half its height in the cold, and 0.20 eV at 300 K. The two states' parabolas cross 0.54 eV up, which is the classical barrier to capture without light. Any error in HSE06's gap passes into these energies. Stiff modes rule the phonons' mean energy, so the Huang–Rhys factor is a lower bound. In our tests in GaN, this method's emission peaks were 0.15 to 0.9 eV too low.", "The charge 0 is stable by only 0.04 eV, which is within this method's error, so it may not be stable at all. Only the nearest neighbours are listed, so longer bonds may be left out."]}, "run_times": {"this_property": ["Our DFT code, r²SCAN single point, 2 runs (10 atoms): 6 s (30 k-points) and 16 s (135 k-points) on 4 vCPUs (AMD EPYC).", "Our DFT code, r²SCAN single point with band energies (10 atoms, 80 k-points, bands at 131 k-points): 10 s on 16 vCPUs (AMD EPYC).", "Our DFT code, r²SCAN single point with band energies, 2 runs (10 atoms, 80 k-points): 12 s (bands at 35 k-points) and 12 s (bands at 30 k-points) on 4 vCPUs (AMD EPYC).", "Our DFT code, HSE06 single point with band energies (10 atoms, 48 k-points, bands at 5 k-points): 2.3 min on 16 vCPUs (AMD EPYC).", "Our DFT code, r²SCAN single point with band energies (10 atoms, 4×4×4 k-mesh, bands at 4 k-points): 12 s on 4 vCPUs (AMD EPYC).", "Our DFT code, r²SCAN DFPT Γ-point phonons, permittivity and Born charges with their ground state (10 atoms, 80 k-points, 7×7×7 k-mesh for the density and further k-points of its own for the field's response): 2.3 min on 16 vCPUs (AMD EPYC).", "pydefect, finite-size charge corrections, 12 runs: 2 to 3 s each on 4 vCPUs (AMD EPYC), summing to 29 s.", "Its runs, timed or not, include those on the perfect crystal, and any on an element, but not those behind its hull of competing phases."]}}